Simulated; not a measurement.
{"formula": "Sr2CuAu3Ga4", "space_group": "P-4m2", "property": "electric field gradients and quadrupole couplings", "method": {"name": "r²SCAN", "program": "dft", "known_error": "In our tests on 74 crystals, 83 quadrupole couplings of various elements lay typically 10% from the measured ones, and within 25% four times in five, though small ones can be far off."}, "notes": ["Spin–orbit coupling is left out, which can move the gradients at and beside Au. In our tests it moved some heavy elements' by next to nothing, and Bi's in Bi₂Se₃ by over half."], "caution": "Some of these results are doubtful; see the notes after them.", "structure": {"cell": {"a": 4.451, "c": 10.498}, "sites": [["Sr", "2g", 0, 0.5, 0.2472], ["Cu", "1a", 0, 0, 0], ["Au", "1b", 0.5, 0.5, 0], ["Au", "2g", 0, 0.5, 0.6334], ["Ga", "1c", 0.5, 0.5, 0.5], ["Ga", "1d", 0, 0, 0.5], ["Ga", "2g", 0, 0.5, 0.8817]], "relaxed_in": "r²SCAN", "starting_structure": "a calculated one from the Alexandria database"}, "values": {"sites": null}, "ground_state": {"method": "r²SCAN", "program": "dft", "energy_above_hull_meV_per_atom": 17, "magnetic_order": "none"}, "notes_on_the_results": {"notes": ["The gradients are for atoms at rest. Vzz is the tensor's principal value of largest size, in 10²¹ V/m², and η its asymmetry. C_Q is the size of eQVzz/h, for ¹⁹⁷Au, which has spin 3/2 and Q = +547 mb (Stone, IAEA, INDC(NDS)-0833, 2021). A site's number counts its element's sites in the structure's order. None is given as a value, since a gradient at Au didn't settle.", "At Au1, Vzz = +12.9 along c and η = 0, so ¹⁹⁷Au has C_Q = 170 MHz and its NQR line at 85.1 MHz.", "The gradient at Au2 didn't settle, since its Vzz of about −0.78 changes by 0.34 on a coarser mesh of k-points.", "By Löwdin's projections, Au1's d orbitals hold 9.58 electrons, and dxy + dx²−y² − (dxz + dyz)/2 − dz² is −0.02, with z along the axis of Vzz. These counts move charge from anions to cations, so they compare only between sites with like neighbours, and to about 0.03 electron. A positive imbalance makes Vzz more positive, but uneven p orbitals, which aren't counted, often outweigh it.", "Vzz at other sites: Sr +1.74, Cu +1.40, Ga1 −3.51, Ga2 −3.54, Ga3 −0.90.", "At another element's site that isn't called unsure, a coarser mesh of k-points may change the gradient by up to a quarter, or by 0.04 × 10²¹ V/m² where it is small."]}, "run_times": {"this_property": ["r²SCAN single point with electric field gradients (10 atoms, 1,960 k-points, 800 eV cutoff): 86 s on 16 vCPUs (AMD EPYC).", "r²SCAN single point with electric field gradients (10 atoms, 864 k-points, 800 eV cutoff): 3.0 min on 4 vCPUs (AMD EPYC).", "r²SCAN single point (10 atoms, 432 k-points): 52 s on 4 vCPUs (AMD EPYC).", "Together these used 39 vCPU-minutes."]}}